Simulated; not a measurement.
{"formula": "Ge3SiO8", "space_group": "P3_221", "property": "elastic stiffness", "method": {"name": "r²SCAN, from the stresses under strains of about 1% with the atoms relaxed, at 0 K", "program": "dft", "known_error": "In our tests of r²SCAN on semiconductors and insulators without moments, the bulk modulus was typically 6% from the measured one (167 crystals), and the shear modulus 4%, mostly too high (57)."}, "notes": ["The constants are the independent ones, in Voigt's notation, with x along a and y in the plane of a and b.", "The first three moduli are a polycrystal's, as Hill's means of Reuss's and Voigt's bounds, and they give the sound speeds and the Debye temperature. The hydrostatic bulk modulus is a single crystal's, in the limit of zero pressure. The minimum conductivity is Cahill's estimate of what vibrations alone would carry in the same solid fully disordered, at high temperature, and isn't the crystal's.", "An elastically stable crystal can still have unstable vibrations.", "The remaining notes are on the crystal's structure and ground state.", "The gap in r²SCAN is typically 20 to 30% too narrow, by our tests."], "structure": {"cell": {"a": 9.944, "c": 5.6}, "sites": [["Ge", "3a", 0.2703, 0, "2/3"], ["Ge", "6c", 0.2274, 0.73, 0.0142], ["Si", "3a", 0.7774, 0, "2/3"], ["O", "6c", 0.0523, 0.7101, 0.109], ["O", "6c", 0.0579, 0.1987, 0.0944], ["O", "6c", 0.1476, 0.4494, 0.4339], ["O", "6c", 0.1943, 0.5485, 0.9233]], "relaxed_in": "r²SCAN", "starting_structure": "an ordered model of a disordered alloy, made by putting other elements into a structure from the Materials Project or the Crystallography Open Database and relaxing it with the learned potential PET-OMat"}, "values": {"bulk_modulus_GPa": 42.5, "shear_modulus_GPa": 31.0, "young_modulus_GPa": 74.8, "poisson_ratio": 0.21, "elastically_stable": true, "elastic_constants_GPa": {"C11": 67.7, "C12": 22.5, "C13": 25.0, "C33": 113, "C44": 40.3, "C14": -3.0}, "density_g_per_cm3": 3.88, "hydrostatic_bulk_modulus_GPa": 41.4, "bulk_modulus_bounds_GPa": [41.4, 43.7], "shear_modulus_bounds_GPa": [29.6, 32.4], "universal_anisotropy_index": 0.52, "bulk_over_shear_modulus": 1.37, "young_moduli_along_x_y_z_GPa": [57.2, 57.2, 99.1], "linear_compressibilities_along_x_y_z_per_TPa": [9.84, 9.84, 4.5], "longitudinal_sound_speed_km_per_s": 4.65, "transverse_sound_speed_km_per_s": 2.82, "mean_sound_speed_km_per_s": 3.12, "debye_temperature_K": 392, "minimum_lattice_thermal_conductivity_W_per_m_K": 1.0}, "ground_state": {"method": "r²SCAN", "program": "dft", "energy_above_hull_meV_per_atom": 51, "magnetic_order": "none"}, "run_times": {"this_property": ["r²SCAN relaxation in a fixed cell for the elastic constants, 5 runs (36 atoms, 36 k-points): from 14 s (1 step) to 50 s (6 steps) on 16 vCPUs (AMD EPYC), summing to 3.1 min."]}}